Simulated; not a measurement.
{"formula": "Rb2CuCl4", "space_group": "Cmce", "property": "band gap and magnetic moments under pressure", "method": {"name": "r²SCAN+rVV10, from cells of slightly less and more volume with the shape and atoms relaxed, at 0 K", "program": "dft", "known_error": "In our tests of r²SCAN on nine mostly stiff crystals without moments, the gap's dE/d ln V was on average 1.0 eV from the measured one and its dE/dP 7 meV per GPa, though a soft crystal's error per GPa can be many times that, and those tests say nothing of a magnet's slopes."}, "notes": ["The remaining notes are on the crystal's structure and ground state.", "Without a U, the gap in r²SCAN+rVV10 of a compound with moments on an open d shell can be several times too narrow.", "r²SCAN+rVV10 can choose the wrong magnetic order, or give one to a crystal that really has none."], "caution": "The crystal's structure or ground state is in some doubt; see the notes after the results.", "structure": {"cell": {"a": 15.575, "b": 7.033, "c": 7.034}, "sites": [["Rb", "8d", 0.3603, 0, 0], ["Cu", "4a", 0, 0, 0], ["Cl", "8d", 0.1518, 0, 0], ["Cl", "8f", 0, 0.2285, 0.2285]], "relaxed_in": "r²SCAN+rVV10", "starting_structure": "a measured one from the Crystallography Open Database"}, "values": {"gap_slope_with_pressure_meV_per_GPa": -180, "gap_slope_with_log_volume_eV": 3.76, "least_direct_gap_slope_with_log_volume_eV": 4.01, "log_moment_slope_with_log_volume": 0.12, "hydrostatic_bulk_modulus_GPa": 20.9}, "ground_state": {"method": "r²SCAN+rVV10", "program": "dft", "energy_above_hull_meV_per_atom": 0, "band_gap_eV": 0.67, "magnetic_order": "ferromagnetic", "kind_of_order_is_decided_in_this_method": false}, "notes_on_the_results": {"notes": ["With 2% less and more volume (steps of 0.02 in ln V), and the shape and atoms relaxed, in the same magnetic order, the pressure changes by +0.44 and −0.39 GPa, which is a bulk modulus of 20.9 GPa. Each 1% of volume changes a by 0.19%, b by 0.40% and c by 0.40%.", "The r²SCAN+rVV10 gap changes by −78 meV when squeezed and by +72 meV when stretched, so dE/d ln V is 3.76 eV and dE/dP is −180.2 meV per GPa.", "The least direct gap changes by −82 meV when squeezed and by +78 meV when stretched, so its dE/d ln V is 4.01 eV and its dE/dP is −192.2 meV per GPa.", "The integral of the spin density's size, which is 0.16 μB per atom, changes by −0.25% when squeezed and by +0.24% when stretched, so d ln m/d ln V is 0.12. The net moment doesn't change.", "The remaining notes are on the crystal's structure and ground state.", "The magnetic order is undecided, since the lowest states are too close to rank with confidence."]}, "run_times": {"this_property": ["r²SCAN+rVV10 relaxation in a fixed cell, 6 runs (14 atoms, 120 k-points, spin-polarised): from 17 s (1 step) to 35 s (4 steps) on 16 vCPUs (AMD EPYC), summing to 2.5 min.", "r²SCAN+rVV10 single point with band energies, 3 runs (14 atoms, 120 k-points, spin-polarised): from 19 s (bands at 34 k-points) to 24 s (bands at 55 k-points) on 16 vCPUs (AMD EPYC), summing to 62 s.", "Together these used 56 vCPU-minutes."]}}